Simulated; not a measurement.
{"formula": "La3Co2Sn3", "space_group": "C2/m", "property": "magnetic moments under pressure", "method": {"name": "r²SCAN, from cells of slightly less and more volume with the shape and atoms relaxed, at 0 K", "program": "dft", "known_error": "In our tests of r²SCAN on three strongly magnetic metals, the net moment's fall with pressure was within 12% of the measured one in two of them, but three times too small in YFe₂, and in 29 crystals whose d ln m/d ln V was 1 or more, another meta-GGA found no magnetic order in half, and typically differed by a factor of two in the rest."}, "notes": ["The values leave out spin–orbit coupling.", "The remaining notes are on the crystal's structure and ground state.", "r²SCAN puts the magnetic metals Cr, Fe and Co too low in energy beside many of their compounds, so one that has been made can seem unstable, most of all where that element is among its competing phases."], "caution": "The crystal's structure or ground state is in some doubt; see the notes after the results.", "structure": {"cell": {"a": 17.08, "b": 4.573, "c": 5.138, "beta": 98.53}, "sites": [["La", "2a", 0, 0, 0], ["La", "4i", 0.1685, 0, 0.578], ["Co", "4i", 0.2131, 0, 0.1], ["Sn", "2d", 0, 0.5, 0.5], ["Sn", "4i", 0.3548, 0, 0.9479]], "relaxed_in": "r²SCAN", "starting_structure": "a calculated one from the Alexandria database"}, "values": {"log_moment_slope_with_log_volume": 10.4, "hydrostatic_bulk_modulus_GPa": 58.5}, "ground_state": {"method": "r²SCAN", "program": "dft", "energy_above_hull_meV_per_atom": 160, "magnetic_order": "antiferromagnetic", "kind_of_order_is_decided_in_this_method": false}, "notes_on_the_results": {"notes": ["With 2% less and more volume (steps of 0.02 in ln V), and the shape and atoms relaxed, in the same magnetic order, the pressure changes by +1.23 and −1.11 GPa, which is a bulk modulus of 58.5 GPa. Each 1% of volume changes a by 0.51%, b by 0.07% and c by 0.45%, and the angles too.", "The integral of the spin density's size, which is 0.21 μB per atom, changes by −22.73% when squeezed and by +19.00% when stretched, so d ln m/d ln V is 10.43.", "The remaining notes are on the crystal's structure and ground state.", "The magnetic order is undecided, since the lowest states are too close to rank with confidence. DFT often gives a metal weak moments that the real one lacks, so this one's may not be real."]}, "run_times": {"this_property": ["r²SCAN relaxation in a fixed cell, 11 runs (16 atoms, 240 k-points, spin-polarised): from 50 s (3 steps) to 4.5 min (5 steps) on 16 vCPUs, summing to 28 min."]}}